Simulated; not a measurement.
{"formula": "BaSr2CrO5", "space_group": "I4/mcm", "property": "band gap and magnetic moments under pressure", "method": {"name": "r²SCAN+U (U = 1 eV on Cr), from cells of slightly less and more volume with the shape and atoms relaxed, at 0 K", "program": "dft", "known_error": "In our tests of r²SCAN on nine mostly stiff crystals without moments, the gap's dE/d ln V was on average 1.0 eV from the measured one and its dE/dP 7 meV per GPa, though a soft crystal's error per GPa can be many times that, and those tests say nothing of a magnet's slopes."}, "notes": ["The remaining notes are on the crystal's structure and ground state.", "In our tests on oxides, the gap in r²SCAN with a U missed measured ones by 0.5 eV on average, and was about as often too wide as too narrow.", "r²SCAN+U can choose the wrong magnetic order, or give one to a crystal that really has none."], "caution": "Some of these results are doubtful; see the notes after them.", "structure": {"cell": {"a": 7.003, "c": 11.361}, "sites": [["Ba", "4a", 0, 0, 0.25], ["Sr", "8h", 0.1812, 0.6812, 0], ["Cr", "4b", 0, 0.5, 0.25], ["O", "4c", 0, 0, 0], ["O", "16l", 0.1371, 0.6371, 0.3493]], "relaxed_in": "r²SCAN+U (U = 1 eV on Cr)", "starting_structure": "a calculated one from the Alexandria database"}, "values": {"gap_slope_with_pressure_meV_per_GPa": -12.5, "gap_slope_with_log_volume_eV": 1.08, "least_direct_gap_slope_with_log_volume_eV": 0.63, "log_moment_slope_with_log_volume": 0.08, "hydrostatic_bulk_modulus_GPa": 86.7}, "ground_state": {"method": "r²SCAN+U", "program": "dft", "energy_above_hull_meV_per_atom": 0, "band_gap_eV": 1.84, "magnetic_order": "antiferromagnetic", "kind_of_order_is_decided_in_this_method": false}, "notes_on_the_results": {"notes": ["With 2% less and more volume (steps of 0.02 in ln V), and the shape and atoms relaxed, in the same magnetic order, the pressure changes by +1.81 and −1.65 GPa, which is a bulk modulus of 86.7 GPa. Each 1% of volume changes a by 0.38% and c by 0.25%.", "The r²SCAN+U gap changes by −21 meV when squeezed and by +22 meV when stretched, so dE/d ln V is 1.08 eV and dE/dP is −12.5 meV per GPa.", "The least direct gap changes by −12 meV when squeezed and by +13 meV when stretched, so its dE/d ln V is 0.63 eV and its dE/dP is −7.2 meV per GPa.", "The integral of the spin density's size, which is 0.24 μB per atom, changes by −0.16% when squeezed and by +0.16% when stretched, so d ln m/d ln V is 0.08.", "A slope of under 1 eV in the volume is within the method's error, so even its sign is unsure.", "The remaining notes are on the crystal's structure and ground state.", "The magnetic order is undecided, since the lowest states are too close to rank with confidence.", "The gap depends on the order: in r²SCAN+U and on the same k-points, another state, with a net moment of 2.0 μB per formula unit, has a gap that is 0.34 eV narrower."]}, "run_times": {"this_property": ["r²SCAN+U relaxation in a fixed cell, 5 runs (18 atoms, 128 k-points, spin-polarised): from 16 s (1 step) to 41 s (4 steps) on 16 vCPUs (AMD EPYC), summing to 2.4 min.", "r²SCAN+U single point with band energies, 3 runs (18 atoms, 128 k-points, bands at 32 k-points, spin-polarised): 23 to 29 s each on 16 vCPUs (AMD EPYC), summing to 75 s.", "Together these used 58 vCPU-minutes."]}}